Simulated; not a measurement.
{"material": "amorphous SiO₂/largely crystalline HfO₂ with an oxide layer of 75% Sc and 25% P", "family": "dipole layers between amorphous silica and largely crystalline hafnia", "design": {"dopant": "P", "codopant": "Sc", "share": 75}, "added_cations_1e14_per_cm2": {"P": 1.81, "Sc": 5.44}, "method": "Learned potentials made this structure. NEP89 quenched the two films, and PET-MAD relaxed them, and then, with every mass set to 25 u, melted the middle of the stack at 5000 K, held it at 3200 K for 4.5 ps, cooled it to 1400 K in 9 ps and then to 100 K, and relaxed it. r²SCAN at 500 eV (PAW, Γ point, dipole correction) then relaxed it for up to 12 steps, towards 0.12 eV/Å. Atoms tagged 0 stayed where the potentials put them, and those tagged 2 moved as one body. The undoped stacks' and crystalline oxides' values were calculated beforehand in the DFT code, with the same PAW files. A threshold shift is the vacuum step of a blank, which is the same stack with a layer of HfO₂, less this stack's. In trials with P alone, no chain of bonds joined the silica to the hafnia in 3 of 16 cells. The shift of such a cell is that of two separate faces with the oxide between them, and not of a bonded gate stack.", "check_against_measurements": "This method missed its check: for six elements, differences between mean shifts were 0.32 V off, where 0.25 was allowed and predicting no change gives 0.44. That supports a large change's direction, and not its size. The other quantities are unchecked. No measured shift was compared for P. Measured with Sc alone, in other stacks: −0.05 V for a whole film of its oxide, with fixed charge taken out (Adachi et al., ECS Transactions 11(4), 157, 2007).", "limits": "There is no silicon channel, gate metal or fixed charge, and the layer was put at the interface by hand. The potentials have no explicit long-range electrostatics. PET-MAD's energies favour large dipoles more than r²SCAN's do, so it probably exaggerates differences between layers. The slab's free faces can set its gap. The melt's height is fixed by an assumed volume for each oxide, which the added thickness mostly repeats.", "note": "This is one small glass. Its step scatters from glass to glass by 0.6 to 1.2 V, depending on the layer, so only the mean of many is a prediction. A state's shares are as the DFT code divides it among the atoms, and another division would give other shares.", "zero_of_the_shifts": "The blank only adds HfO₂ to HfO₂, which should shift nothing, yet its vacuum step lies 0.26 ± 0.05 V from that of the stack with no layer, for an unknown cause. So the zero of these shifts is unsure by about that much, and those from the blank were mostly more negative than the measured ones. This layer's mean shift is negative from the blank and positive from the stack with no layer, so the calculation doesn't show which way it moves a threshold.", "threshold_shift_of_all_cells_V": {"mean": -0.219, "standard_error": 0.077, "cells": 128, "mean_from_the_stack_with_no_layer": 0.046}, "r2SCAN": {"vacuum_step_hafnia_less_silica_eV": -0.911, "slab_gap_eV": 3.991, "highest_filled_state_shares": {"O": 0.96, "Si": 0.0, "Hf": 0.04, "Sc": 0.0, "P": 0.0}, "lowest_empty_state_shares": {"O": 0.36, "Si": 0.01, "Hf": 0.21, "Sc": 0.42, "P": 0.0}, "threshold_shift_V": -0.458, "largest_force_left_eV_per_angstrom": 0.082, "dopants": {"P": {"effective_coordination_number": 3.95, "oxygen_bond_angstrom": 1.537, "share_of_its_oxygens_on_Si": 0.38, "share_of_its_oxygens_on_Hf": 0.0}, "Sc": {"effective_coordination_number": 5.26, "oxygen_bond_angstrom": 2.109, "share_of_its_oxygens_on_Si": 0.36, "share_of_its_oxygens_on_Hf": 0.52}}, "Si_O_Si_bridges": 42, "oxygens_on_one_Si": 13, "O_O_bonds": 0}, "structure_from_the_learned_potentials": {"cell_angstrom": [10.5, 10.5, 29.0], "elements": "O O Si O O O O Si Si O O Si O O O Si O O Si Si Si O O Si O O O Si O O Si Si O O O O O Si Si O O O Si Si O O Si O O Si O O O O O O O O O Si O Si Si O O O O Si Si O O Si Hf O O O Hf Hf O O O Hf O Hf O Hf Hf O O Hf Hf O O O O Hf O O O O Hf Hf O Hf Hf O O O O O O O O O Hf Hf Hf Hf O O O O O Hf O O Hf O O O O Hf O O O Hf Hf O O O Hf O O O O Sc O O Sc O O O Sc O Sc O O O O O Sc P O P O Sc", "tags": "1000101110101100011011011111001100111011010100010001010111100101000010001122121211112122222221222112121221121122111212221221111111121222112212211111111111111111111111", "positions_angstrom": [[9.96, 2.354, 10.916], [0.514, 7.755, 7.947], [7.578, 5.099, 5.985], [5.448, 2.96, 7.34], [10.394, 10.218, 10.75], [6.96, 9.418, 5.768], [9.324, 7.873, 11.406], [0.104, 3.359, 12.024], [2.639, 0.537, 9.362], [1.35, 4.02, 5.401], [7.435, 0.415, 14.772], [0.034, 3.964, 6.385], [1.34, 1.471, 9.452], [5.378, 9.63, 10.12], [3.249, 5.728, 5.631], [6.077, 6.374, 8.239], [7.47, 6.648, 5.412], [10.122, 6.166, 9.882], [10.345, 1.105, 9.931], [3.808, 7.034, 6.395], [5.336, 2.809, 10.852], [5.979, 4.084, 11.675], [5.039, 7.69, 5.566], [8.024, 5.699, 16.376], [1.464, 6.819, 11.545], [7.88, 9.899, 10.281], [6.3, 1.592, 10.463], [5.41, 5.615, 11.192], [6.71, 7.757, 7.672], [0.316, 5.029, 7.577], [6.57, 0.128, 9.713], [4.076, 9.195, 10.949], [4.504, 6.445, 7.769], [2.979, 3.756, 7.472], [8.103, 7.238, 16.893], [3.04, 10.448, 10.824], [9.897, 4.84, 11.909], [4.164, 3.02, 8.296], [10.321, 6.536, 11.553], [9.224, 8.911, 15.003], [4.05, 3.232, 5.148], [2.095, 6.017, 9.11], [5.555, 2.891, 5.733], [9.07, 9.441, 11.286], [9.461, 0.794, 8.579], [3.743, 1.508, 8.705], [9.966, 0.881, 7.05], [6.915, 8.512, 13.788], [0.534, 10.145, 6.737], [2.902, 4.169, 5.881], [2.411, 9.718, 8.476], [6.123, 6.19, 9.862], [6.595, 4.036, 5.221], [5.771, 6.302, 12.611], [0.008, 2.388, 6.773], [3.989, 2.299, 11.61], [4.226, 8.867, 12.518], [3.795, 5.56, 11.123], [3.5, 7.905, 10.205], [0.559, 6.25, 8.588], [9.084, 4.483, 5.82], [8.075, 9.56, 14.067], [1.488, 8.949, 7.391], [4.761, 3.686, 9.616], [8.576, 0.774, 6.24], [6.12, 1.372, 5.558], [6.996, 5.216, 7.521], [7.029, 0.372, 6.494], [2.675, 6.557, 10.504], [2.605, 8.134, 6.505], [6.599, 0.377, 8.118], [6.583, 7.89, 6.048], [1.758, 9.251, 18.434], [4.792, 10.464, 18.378], [6.433, 5.552, 23.844], [1.514, 0.304, 22.038], [4.895, 1.194, 19.964], [2.625, 9.051, 22.319], [3.662, 3.751, 13.58], [9.291, 3.803, 21.839], [10.428, 5.6, 18.532], [6.57, 4.059, 19.107], [2.134, 0.656, 18.118], [9.906, 4.234, 19.807], [3.991, 2.054, 23.808], [5.141, 7.748, 14.014], [0.038, 0.301, 23.425], [4.044, 0.305, 21.844], [9.239, 2.054, 23.799], [2.628, 2.054, 22.328], [7.875, 5.552, 22.316], [9.238, 5.557, 23.795], [6.434, 9.047, 23.844], [3.121, 2.077, 20.292], [1.182, 2.052, 23.852], [5.29, 0.299, 23.428], [4.041, 3.801, 21.844], [5.62, 1.437, 16.108], [10.396, 9.967, 18.724], [6.76, 3.8, 22.037], [3.323, 6.648, 16.209], [5.288, 7.299, 23.422], [3.022, 8.1, 14.689], [5.289, 3.8, 23.429], [7.877, 2.051, 22.321], [9.236, 2.683, 18.858], [4.717, 5.892, 14.975], [1.511, 3.802, 22.038], [2.93, 4.926, 17.472], [1.523, 6.063, 15.605], [9.288, 7.301, 21.832], [6.761, 0.301, 22.034], [2.604, 5.653, 20.237], [7.659, 9.858, 17.743], [5.989, 8.93, 17.699], [0.036, 3.802, 23.427], [0.222, 1.537, 18.02], [2.625, 5.554, 22.322], [1.181, 5.555, 23.846], [9.293, 0.306, 21.837], [5.22, 8.197, 16.026], [4.039, 7.3, 21.838], [6.434, 2.048, 23.848], [4.014, 7.136, 19.756], [6.581, 2.202, 20.106], [3.254, 7.735, 17.932], [9.347, 9.145, 17.032], [2.717, 8.815, 20.168], [8.001, 5.055, 20.08], [2.723, 0.784, 15.548], [10.051, 0.556, 16.388], [0.036, 7.302, 23.419], [0.825, 2.77, 16.433], [1.508, 7.302, 22.027], [3.991, 9.05, 23.794], [7.875, 9.051, 22.314], [0.901, 4.721, 17.044], [4.654, 2.716, 18.443], [6.759, 7.301, 22.026], [1.183, 9.049, 23.844], [3.198, 3.945, 19.348], [9.24, 9.053, 23.789], [3.989, 5.555, 23.799], [1.219, 3.382, 18.942], [9.554, 5.09, 16.057], [3.04, 10.177, 13.908], [5.768, 7.94, 19.342], [7.162, 4.702, 17.33], [5.728, 4.525, 13.932], [8.732, 10.116, 12.713], [1.076, 9.891, 14.019], [0.795, 8.408, 16.787], [0.796, 8.017, 14.677], [6.39, 2.593, 14.035], [0.785, 1.306, 14.883], [5.067, 0.418, 13.891], [10.263, 6.689, 13.365], [10.301, 3.021, 13.59], [7.511, 5.374, 14.773], [2.252, 1.611, 13.199], [9.447, 5.007, 14.04], [2.931, 2.843, 12.634], [1.762, 3.552, 11.826], [6.087, 1.23, 14.671], [4.996, 5.209, 19.442], [3.859, 1.316, 17.034]]}, "structure_after_r2SCAN": {"cell_angstrom": [10.5, 10.5, 29.0], "elements": "O O Si O O O O Si Si O O Si O O O Si O O Si Si Si O O Si O O O Si O O Si Si O O O O O Si Si O O O Si Si O O Si O O Si O O O O O O O O O Si O Si Si O O O O Si Si O O Si Hf O O O Hf Hf O O O Hf O Hf O Hf Hf O O Hf Hf O O O O Hf O O O O Hf Hf O Hf Hf O O O O O O O O O Hf Hf Hf Hf O O O O O Hf O O Hf O O O O Hf O O O Hf Hf O O O Hf O O O O Sc O O Sc O O O Sc O Sc O O O O O Sc P O P O Sc", "tags": "1000101110101100011011011111001100111011010100010001010111100101000010001122121211112122222221222112121221121122111212221221111111121222112212211111111111111111111111", "positions_angstrom": [[9.926, 2.385, 10.894], [0.514, 7.755, 7.947], [7.578, 5.099, 5.985], [5.448, 2.96, 7.34], [10.37, 10.25, 10.772], [6.96, 9.418, 5.768], [9.298, 7.897, 11.365], [0.048, 3.395, 12.013], [2.625, 0.547, 9.356], [1.35, 4.02, 5.401], [7.361, 0.473, 14.747], [0.034, 3.964, 6.385], [1.325, 1.479, 9.442], [5.353, 9.64, 10.129], [3.249, 5.728, 5.631], [6.077, 6.374, 8.239], [7.47, 6.648, 5.412], [10.113, 6.172, 9.873], [10.331, 1.124, 9.934], [3.808, 7.034, 6.395], [5.305, 2.833, 10.862], [5.95, 4.106, 11.685], [5.039, 7.69, 5.566], [7.91, 5.772, 16.362], [1.436, 6.813, 11.555], [7.86, 9.928, 10.269], [6.26, 1.605, 10.474], [5.385, 5.638, 11.2], [6.71, 7.757, 7.672], [0.316, 5.029, 7.577], [6.539, 0.145, 9.718], [4.044, 9.215, 10.959], [4.504, 6.445, 7.769], [2.979, 3.756, 7.472], [7.978, 7.308, 16.89], [3.014, 10.469, 10.822], [9.844, 4.875, 11.899], [4.164, 3.02, 8.296], [10.287, 6.559, 11.548], [9.13, 8.971, 15.018], [4.05, 3.232, 5.148], [2.088, 6.024, 9.114], [5.555, 2.891, 5.733], [9.038, 9.464, 11.281], [9.461, 0.794, 8.579], [3.743, 1.508, 8.705], [9.966, 0.881, 7.05], [6.824, 8.558, 13.802], [0.534, 10.145, 6.737], [2.902, 4.169, 5.881], [2.411, 9.718, 8.476], [6.113, 6.197, 9.866], [6.595, 4.036, 5.221], [5.699, 6.338, 12.621], [0.008, 2.388, 6.773], [3.939, 2.347, 11.604], [4.169, 8.902, 12.529], [3.772, 5.559, 11.112], [3.471, 7.918, 10.224], [0.559, 6.25, 8.588], [9.084, 4.483, 5.82], [7.991, 9.604, 14.064], [1.488, 8.949, 7.391], [4.755, 3.7, 9.608], [8.576, 0.774, 6.24], [6.12, 1.372, 5.558], [6.996, 5.216, 7.521], [7.029, 0.372, 6.494], [2.652, 6.565, 10.516], [2.605, 8.134, 6.505], [6.599, 0.377, 8.118], [6.583, 7.89, 6.048], [1.652, 9.331, 18.444], [4.67, 10.52, 18.401], [6.264, 5.634, 23.852], [1.345, 0.386, 22.046], [4.748, 1.258, 19.986], [2.456, 9.133, 22.328], [3.582, 3.812, 13.565], [9.122, 3.884, 21.848], [10.288, 5.658, 18.538], [6.43, 4.12, 19.087], [2.023, 0.733, 18.114], [9.762, 4.298, 19.818], [3.822, 2.136, 23.816], [5.058, 7.786, 14.037], [-0.13, 0.383, 23.433], [3.875, 0.387, 21.852], [9.071, 2.136, 23.808], [2.459, 2.136, 22.337], [7.706, 5.633, 22.324], [9.069, 5.639, 23.804], [6.266, 9.129, 23.853], [2.977, 2.158, 20.299], [1.013, 2.134, 23.86], [5.121, 0.38, 23.437], [3.873, 3.883, 21.853], [5.545, 1.404, 16.146], [10.293, 10.046, 18.73], [6.592, 3.881, 22.045], [3.21, 6.703, 16.227], [5.12, 7.381, 23.43], [2.928, 8.163, 14.695], [5.12, 3.882, 23.438], [7.708, 2.133, 22.33], [9.112, 2.744, 18.865], [4.612, 5.932, 14.99], [1.343, 3.884, 22.047], [2.805, 4.996, 17.477], [1.401, 6.148, 15.621], [9.12, 7.383, 21.841], [6.592, 0.382, 22.043], [2.468, 5.727, 20.243], [7.556, 9.924, 17.766], [5.886, 8.992, 17.709], [-0.132, 3.884, 23.436], [0.106, 1.614, 18.018], [2.456, 5.636, 22.33], [1.012, 5.636, 23.854], [9.124, 0.388, 21.845], [5.102, 8.225, 16.056], [3.87, 7.381, 21.846], [6.265, 2.13, 23.856], [3.88, 7.21, 19.772], [6.425, 2.278, 20.124], [3.124, 7.793, 17.947], [9.239, 9.211, 17.048], [2.587, 8.899, 20.178], [7.848, 5.105, 20.069], [2.627, 0.83, 15.552], [9.95, 0.621, 16.388], [-0.133, 7.383, 23.428], [0.715, 2.843, 16.428], [1.339, 7.384, 22.036], [3.822, 9.132, 23.803], [7.706, 9.132, 22.322], [0.773, 4.788, 17.053], [4.515, 2.776, 18.443], [6.59, 7.383, 22.035], [1.014, 9.13, 23.853], [3.067, 4.017, 19.362], [9.072, 9.134, 23.798], [3.821, 5.636, 23.808], [1.086, 3.451, 18.934], [9.442, 5.169, 16.047], [2.955, 10.218, 13.914], [5.642, 7.994, 19.339], [7.042, 4.772, 17.31], [5.633, 4.58, 13.956], [8.669, 10.121, 12.704], [0.989, 9.957, 14.02], [0.69, 8.496, 16.788], [0.7, 8.084, 14.697], [6.271, 2.645, 14.098], [0.696, 1.356, 14.892], [4.982, 0.46, 13.9], [10.188, 6.732, 13.349], [10.228, 3.063, 13.574], [7.415, 5.451, 14.76], [2.197, 1.659, 13.194], [9.366, 5.056, 14.03], [2.872, 2.887, 12.622], [1.704, 3.589, 11.807], [5.997, 1.261, 14.696], [4.864, 5.276, 19.441], [3.753, 1.37, 17.046]]}, "run_times": ["melt and quench of 2 cells with the learned potential PET-MAD, 64 runs (166 atoms): 2,189 to 5,757 s each on 4 vCPUs (AMD EPYC, Intel Xeon).", "r²SCAN relaxation, 128 runs (166 atoms): 149 to 872 s each on 16 vCPUs (AMD EPYC, Intel Xeon).", "HSE06 single point, 4 runs (166 atoms): 520 to 951 s each on 16 vCPUs (AMD EPYC, Intel Xeon)."]}